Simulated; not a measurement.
{"formula": "BaMo2O2(P2O7)2", "space_group": "P2_1/c", "property": "band gap and magnetic moments under pressure", "method": {"name": "r²SCAN+U (U = 2.7 eV on Mo), from cells of slightly less and more volume with the shape and atoms relaxed, at 0 K", "program": "dft", "known_error": "In our tests of r²SCAN on nine mostly stiff crystals without moments, the gap's dE/d ln V was on average 1.0 eV from the measured one and its dE/dP 7 meV per GPa, though a soft crystal's error per GPa can be many times that, and those tests say nothing of a magnet's slopes."}, "notes": ["The remaining notes are on the crystal's structure and ground state.", "The gap in r²SCAN+U may be too narrow, but a U on Mo or W can also open a gap in a crystal that is really a metal.", "r²SCAN+U can choose the wrong magnetic order, or give one to a crystal that really has none.", "A U can give moments to a compound with one d electron that really has none, as it does the metal SrVO₃, and VO₂, whose ions really pair."], "values": {"gap_slope_with_pressure_meV_per_GPa": 18.7, "gap_slope_with_log_volume_eV": -1.34, "least_direct_gap_slope_with_log_volume_eV": -1.39, "log_moment_slope_with_log_volume": 0.18, "hydrostatic_bulk_modulus_GPa": 71.6}, "structure": {"cell": {"a": 8.039, "b": 7.931, "c": 12.33, "beta": 128.98}, "sites": [["Ba", "2a", 0, 0, 0], ["Mo", "4e", 0.3845, 0.2226, 0.8386], ["P", "4e", 0.0355, 0.6022, 0.2108], ["P", "4e", 0.3455, 0.091, 0.567], ["O", "4e", 0.0889, 0.1437, 0.2361], ["O", "4e", 0.1114, 0.7484, 0.178], ["O", "4e", 0.139, -0.001, 0.4356], ["O", "4e", 0.2052, 0.0279, 0.8113], ["O", "4e", 0.2782, 0.1939, 0.6391], ["O", "4e", 0.3806, 0.6235, 0.5803], ["O", "4e", 0.4245, 0.2118, 0.5124], ["O", "4e", 0.4954, 0.0445, 0.3366]], "relaxed_in": "r²SCAN+U (U = 2.7 eV on Mo)", "starting_structure": "a calculated one from the Materials Project"}, "ground_state": {"method": "r²SCAN+U", "program": "dft", "energy_above_hull_meV_per_atom": 0, "band_gap_eV": 2.7, "magnetic_order": "antiferromagnetic"}, "notes_on_the_results": {"notes": ["With 2% less and more volume (steps of 0.02 in ln V), and the shape and atoms relaxed, in the same magnetic order, the pressure changes by +1.50 and −1.36 GPa, which is a bulk modulus of 71.6 GPa. Each 1% of volume changes a by 0.31%, b by 0.15% and c by 0.27%, and the angles too.", "The r²SCAN+U gap changes by +27 meV when squeezed and by −27 meV when stretched, so dE/d ln V is −1.34 eV and dE/dP is 18.7 meV per GPa.", "The least direct gap changes by +27 meV when squeezed and by −28 meV when stretched, so its dE/d ln V is −1.39 eV and its dE/dP is 19.5 meV per GPa.", "The integral of the spin density's size, which is 0.11 μB per atom, changes by −0.36% when squeezed and by +0.37% when stretched, so d ln m/d ln V is 0.18.", "The remaining notes are on the crystal's structure and ground state.", "Another structure of this formula, a measured one (COD 1001448) in space group P2_1/c too but with its atoms arranged differently, lies 6 meV per atom above the crystal."]}, "run_times": {"this_property": ["r²SCAN+U relaxation in a fixed cell, 7 runs (46 atoms, 72 k-points, spin-polarised): from 3.5 min (4 steps) to 6.2 min (7 steps) on 16 vCPUs, summing to 35 min.", "r²SCAN+U single point with band energies, 3 runs (46 atoms, 72 k-points, bands at 49 k-points, spin-polarised): 2.2 to 2.4 min each on 16 vCPUs (AMD EPYC), summing to 6.9 min.", "Together these used 11 vCPU-hours."]}}